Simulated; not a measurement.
{"material": "amorphous SiO₂/largely crystalline HfO₂ with an oxide layer of 75% Sn and 25% Ca", "family": "dipole layers between amorphous silica and largely crystalline hafnia", "design": {"dopant": "Ca", "codopant": "Sn", "share": 75}, "added_cations_1e14_per_cm2": {"Ca": 1.81, "Sn": 5.44}, "method": "Learned potentials made this structure. NEP89 quenched the two films, and PET-MAD relaxed them, and then, with every mass set to 25 u, melted the middle of the stack at 5000 K, held it at 3200 K for 4.5 ps, cooled it to 1400 K in 9 ps and then to 100 K, and relaxed it. r²SCAN at 500 eV (PAW, Γ point, dipole correction) then relaxed it for up to 12 steps, towards 0.12 eV/Å. Atoms tagged 0 stayed where the potentials put them, and those tagged 2 moved as one body. The undoped stacks' and crystalline oxides' values were calculated beforehand in the DFT code, with the same PAW files. A threshold shift is the vacuum step of a blank, which is the same stack with a layer of HfO₂, less this stack's.", "check_against_measurements": "This method missed its check: for six elements, differences between mean shifts were 0.32 V off, where 0.25 was allowed and predicting no change gives 0.44. That supports a large change's direction, and not its size. The other quantities are unchecked. No measured shift was compared for Ca. No measured shift was compared for Sn.", "limits": "There is no silicon channel, gate metal or fixed charge, and the layer was put at the interface by hand. The potentials have no explicit long-range electrostatics. PET-MAD's energies favour large dipoles more than r²SCAN's do, so it probably exaggerates differences between layers. The slab's free faces can set its gap. The melt's height is fixed by an assumed volume for each oxide, which the added thickness mostly repeats.", "note": "This is one small glass. Its step scatters from glass to glass by 0.6 to 1.2 V, depending on the layer, so only the mean of many is a prediction. A state's shares are as the DFT code divides it among the atoms, and another division would give other shares.", "zero_of_the_shifts": "The blank only adds HfO₂ to HfO₂, which should shift nothing, yet its vacuum step lies 0.26 ± 0.05 V from that of the stack with no layer, for an unknown cause. So the zero of these shifts is unsure by about that much, and those from the blank were mostly more negative than the measured ones. This layer's mean shift is negative from the blank and positive from the stack with no layer, so the calculation doesn't show which way it moves a threshold.", "threshold_shift_of_all_cells_V": {"mean": -0.205, "standard_error": 0.081, "cells": 120, "mean_from_the_stack_with_no_layer": 0.043}, "r2SCAN": {"vacuum_step_hafnia_less_silica_eV": -1.961, "slab_gap_eV": 2.526, "highest_filled_state_shares": {"Si": 0.04, "O": 0.94, "Hf": 0.0, "Sn": 0.0, "Ca": 0.02}, "lowest_empty_state_shares": {"Si": 0.02, "O": 0.59, "Hf": 0.05, "Sn": 0.34, "Ca": 0.0}, "threshold_shift_V": 1.109, "largest_force_left_eV_per_angstrom": 0.094, "dopants": {"Ca": {"effective_coordination_number": 5.7, "oxygen_bond_angstrom": 2.373, "share_of_its_oxygens_on_Si": 0.43, "share_of_its_oxygens_on_Hf": 0.64}, "Sn": {"effective_coordination_number": 5.01, "oxygen_bond_angstrom": 2.036, "share_of_its_oxygens_on_Si": 0.38, "share_of_its_oxygens_on_Hf": 0.5}}, "Si_O_Si_bridges": 41, "oxygens_on_one_Si": 14, "O_O_bonds": 0}, "structure_from_the_learned_potentials": {"cell_angstrom": [10.5, 10.5, 29.0], "elements": "Si O Si O O O O O O Si O O O O Si Si O Si O Si O O O O Si O Si Si O O Si O O Si Si Si O O O Si O Si O O O Si Si Si Si O O O O O O O O O O O Si Si O O Si O O Si O O O O O O O Hf Hf O O Hf O O O Hf O O Hf O Hf O O Hf O Hf O O Hf Hf O O Hf O O Hf O O O O Hf Hf Hf O O O O O Hf O Hf O O O O O O O O Hf Hf O O O Hf Hf Hf O O O O O O Hf Hf O O O O Sn Ca Sn Sn O O O Sn O O O O O Sn Ca O O O Sn", "tags": "0001010000110101000111100111100111110110010100100001100100011101111000111121211111212121212121111122121121212222111221222221121112212212122212221111111111111111111111", "positions_angstrom": [[9.522, 5.212, 6.586], [1.116, 10.161, 7.796], [8.882, 2.516, 6.579], [2.042, 9.47, 11.092], [2.77, 6.05, 5.753], [6.573, 0.377, 13.019], [8.828, 3.955, 5.802], [6.67, 3.954, 9.152], [2.35, 8.626, 5.871], [1.227, 9.735, 6.206], [2.816, 7.225, 12.227], [4.751, 1.451, 14.307], [7.623, 1.512, 6.312], [4.3, 8.423, 10.084], [9.323, 7.994, 6.525], [3.387, 4.48, 9.33], [2.025, 3.406, 5.491], [4.542, 7.228, 9.036], [2.175, 1.933, 7.541], [3.511, 9.796, 10.431], [8.644, 0.639, 11.281], [0.754, 1.451, 9.841], [0.427, 3.295, 12.32], [5.944, 7.46, 8.217], [6.15, 8.318, 6.837], [4.359, 10.418, 11.628], [1.529, 8.043, 11.665], [9.926, 7.719, 9.66], [3.144, 0.32, 9.257], [8.635, 5.38, 7.953], [1.447, 2.0, 6.084], [7.146, 9.427, 10.731], [6.063, 2.32, 11.108], [8.58, 5.612, 11.418], [6.06, 0.513, 14.591], [1.922, 3.711, 11.872], [1.71, 0.561, 5.363], [4.21, 3.122, 9.545], [7.116, 5.46, 12.135], [3.375, 7.465, 6.321], [9.518, 6.581, 5.743], [7.679, 10.042, 12.177], [7.717, 8.217, 6.418], [4.331, 5.768, 9.677], [3.365, 7.484, 7.947], [2.111, 4.739, 6.467], [3.261, 6.134, 13.332], [8.258, 4.146, 8.928], [6.875, 0.624, 7.478], [3.033, 4.495, 7.762], [9.944, 7.774, 8.031], [8.423, 9.063, 13.181], [7.242, 1.296, 15.377], [5.924, 9.937, 6.93], [8.842, 2.826, 8.177], [8.727, 6.89, 10.391], [4.935, 7.755, 5.866], [0.576, 4.932, 6.965], [10.242, 9.147, 5.837], [0.819, 7.284, 10.395], [8.384, 10.16, 9.907], [5.752, 2.7, 9.562], [5.98, 1.523, 8.47], [9.731, 9.29, 10.023], [6.265, 5.381, 13.53], [8.853, 4.349, 10.417], [0.567, 8.513, 12.849], [1.67, 0.915, 8.694], [10.326, 1.927, 6.207], [8.086, 10.448, 8.323], [2.18, 4.41, 10.428], [6.522, 6.672, 14.455], [8.294, 8.931, 19.406], [1.536, 6.225, 20.058], [1.427, 4.653, 23.632], [1.711, 6.959, 16.262], [8.432, 6.098, 22.102], [0.242, 6.609, 14.876], [8.308, 1.348, 19.894], [10.012, 8.007, 19.557], [6.754, 3.751, 17.763], [1.498, 8.811, 19.463], [6.675, 2.262, 21.626], [10.103, 1.836, 19.233], [1.42, 2.209, 23.569], [6.383, 8.896, 17.766], [3.176, 3.505, 23.208], [9.018, 2.043, 17.112], [6.677, 3.512, 23.213], [8.464, 6.48, 19.947], [4.93, 9.904, 23.629], [6.535, 2.338, 19.359], [10.174, 7.505, 21.611], [3.188, 7.593, 19.46], [10.265, 10.393, 18.331], [1.19, 4.923, 16.591], [9.976, 8.723, 14.491], [4.903, 10.123, 18.378], [6.68, 10.232, 21.815], [8.433, 9.91, 23.626], [6.739, 7.567, 19.42], [3.18, 4.976, 21.817], [1.038, 8.9, 16.088], [6.646, 7.904, 15.96], [10.177, 10.231, 21.805], [6.283, 6.466, 17.535], [3.175, 2.255, 21.621], [2.237, 3.598, 18.545], [4.93, 0.846, 22.107], [10.18, 8.759, 23.195], [1.428, 0.843, 22.094], [10.169, 2.259, 21.615], [9.95, 3.78, 19.043], [4.196, 3.92, 16.52], [4.958, 6.224, 19.87], [8.428, 2.217, 23.578], [4.93, 6.094, 22.105], [1.27, 3.077, 14.77], [3.181, 8.757, 23.199], [6.69, 7.51, 21.62], [3.184, 7.503, 21.616], [3.182, 10.228, 21.808], [4.924, 4.656, 23.637], [4.954, 1.029, 20.016], [4.84, 3.538, 19.445], [1.43, 7.462, 23.564], [3.341, 8.86, 17.674], [3.219, 2.219, 19.58], [0.78, 5.096, 18.598], [8.44, 7.466, 23.577], [6.679, 4.983, 21.823], [8.492, 8.515, 15.932], [8.428, 0.85, 22.1], [1.429, 6.09, 22.098], [4.909, 5.057, 18.046], [4.923, 2.212, 23.582], [9.219, 3.557, 14.942], [4.935, 7.463, 23.575], [8.429, 4.66, 23.633], [10.179, 4.977, 21.813], [0.134, 6.934, 17.93], [6.685, 8.76, 23.205], [10.175, 3.506, 23.204], [1.431, 9.904, 23.619], [2.135, 4.927, 13.059], [4.904, 8.762, 19.826], [4.687, 5.433, 13.052], [1.645, 10.068, 17.733], [8.166, 10.331, 17.489], [0.13, 4.724, 13.939], [7.46, 3.184, 15.986], [3.285, 0.884, 18.052], [9.648, 5.765, 12.6], [3.089, 6.652, 14.846], [4.694, 1.665, 12.336], [10.218, 0.291, 14.376], [1.424, 1.279, 19.986], [3.115, 6.249, 17.874], [6.29, 1.054, 17.926], [2.909, 2.474, 12.162], [2.387, 3.267, 16.454], [0.417, 0.833, 11.85], [5.763, 9.595, 15.277], [1.256, 1.559, 16.864], [6.531, 4.054, 14.436], [10.263, 1.859, 15.517]]}, "structure_after_r2SCAN": {"cell_angstrom": [10.5, 10.5, 29.0], "elements": "Si O Si O O O O O O Si O O O O Si Si O Si O Si O O O O Si O Si Si O O Si O O Si Si Si O O O Si O Si O O O Si Si Si Si O O O O O O O O O O O Si Si O O Si O O Si O O O O O O O Hf Hf O O Hf O O O Hf O O Hf O Hf O O Hf O Hf O O Hf Hf O O Hf O O Hf O O O O Hf Hf Hf O O O O O Hf O Hf O O O O O O O O Hf Hf O O O Hf Hf Hf O O O O O O Hf Hf O O O O Sn Ca Sn Sn O O O Sn O O O O O Sn Ca O O O Sn", "tags": "0001010000110101000111100111100111110110010100100001100100011101111000111121211111212121212121111122121121212222111221222221121112212212122212221111111111111111111111", "positions_angstrom": [[9.522, 5.212, 6.586], [1.116, 10.161, 7.796], [8.882, 2.516, 6.579], [1.988, 9.405, 10.872], [2.77, 6.05, 5.753], [6.474, 0.304, 12.917], [8.828, 3.955, 5.802], [6.67, 3.954, 9.152], [2.35, 8.626, 5.871], [1.227, 9.735, 6.206], [2.799, 7.223, 12.091], [4.697, 1.484, 14.208], [7.623, 1.512, 6.312], [4.348, 8.456, 10.059], [9.323, 7.994, 6.525], [3.379, 4.491, 9.323], [2.025, 3.406, 5.491], [4.542, 7.228, 9.036], [2.175, 1.933, 7.541], [3.494, 9.793, 10.374], [8.606, 0.626, 11.243], [0.758, 1.467, 9.837], [0.353, 3.374, 12.283], [5.944, 7.46, 8.217], [6.15, 8.318, 6.837], [4.183, 10.403, 11.682], [1.501, 8.025, 11.545], [9.889, 7.699, 9.642], [3.177, 0.362, 9.227], [8.635, 5.38, 7.953], [1.447, 2.0, 6.084], [7.123, 9.4, 10.666], [6.039, 2.282, 11.087], [8.552, 5.621, 11.369], [5.995, 0.534, 14.471], [1.849, 3.734, 11.817], [1.71, 0.561, 5.363], [4.207, 3.14, 9.56], [7.061, 5.435, 11.989], [3.375, 7.465, 6.321], [9.518, 6.581, 5.743], [7.626, 10.024, 12.109], [7.717, 8.217, 6.418], [4.322, 5.775, 9.686], [3.365, 7.484, 7.947], [2.111, 4.739, 6.467], [3.258, 6.15, 13.196], [8.258, 4.146, 8.928], [6.875, 0.624, 7.478], [3.033, 4.495, 7.762], [9.944, 7.774, 8.031], [8.385, 9.049, 13.103], [7.229, 1.324, 15.161], [5.924, 9.937, 6.93], [8.842, 2.826, 8.177], [8.667, 6.902, 10.354], [4.935, 7.755, 5.866], [0.576, 4.932, 6.965], [10.242, 9.147, 5.837], [0.758, 7.188, 10.36], [8.38, 10.137, 9.885], [5.746, 2.704, 9.546], [5.98, 1.523, 8.47], [9.727, 9.271, 10.022], [6.22, 5.374, 13.373], [8.885, 4.357, 10.399], [0.566, 8.587, 12.711], [1.67, 0.915, 8.694], [10.326, 1.927, 6.207], [8.086, 10.448, 8.323], [2.146, 4.434, 10.388], [6.476, 6.686, 14.265], [8.25, 8.992, 19.244], [1.536, 6.249, 19.788], [1.42, 4.69, 23.356], [1.81, 7.104, 16.096], [8.425, 6.135, 21.826], [0.301, 6.719, 14.731], [8.314, 1.385, 19.61], [10.026, 8.145, 19.3], [6.766, 3.786, 17.563], [1.546, 8.876, 19.278], [6.668, 2.299, 21.35], [10.109, 1.878, 18.913], [1.413, 2.246, 23.293], [6.391, 8.899, 17.565], [3.169, 3.542, 22.932], [8.962, 2.001, 16.928], [6.67, 3.549, 22.936], [8.476, 6.518, 19.652], [4.923, 9.94, 23.352], [6.53, 2.341, 19.106], [10.167, 7.542, 21.335], [3.192, 7.614, 19.218], [10.228, 10.271, 18.186], [1.221, 5.0, 16.315], [9.973, 8.73, 14.362], [4.882, 10.131, 18.065], [6.673, 10.269, 21.539], [8.426, 9.947, 23.35], [6.763, 7.586, 19.182], [3.173, 5.013, 21.54], [1.047, 9.02, 15.879], [6.636, 7.914, 15.764], [10.17, 10.268, 21.528], [6.292, 6.474, 17.29], [3.168, 2.292, 21.344], [2.238, 3.692, 18.348], [4.923, 0.883, 21.83], [10.173, 8.796, 22.918], [1.421, 0.88, 21.817], [10.162, 2.296, 21.338], [9.947, 3.816, 18.743], [4.19, 3.908, 16.329], [4.956, 6.256, 19.62], [8.421, 2.254, 23.302], [4.923, 6.131, 21.829], [1.286, 3.006, 14.643], [3.174, 8.794, 22.922], [6.683, 7.547, 21.344], [3.177, 7.54, 21.34], [3.175, 10.265, 21.532], [4.917, 4.692, 23.36], [4.924, 1.038, 19.727], [4.844, 3.557, 19.212], [1.422, 7.499, 23.288], [3.271, 8.846, 17.384], [3.225, 2.252, 19.311], [0.739, 5.173, 18.324], [8.433, 7.503, 23.3], [6.672, 5.02, 21.546], [8.482, 8.504, 15.791], [8.421, 0.887, 21.824], [1.422, 6.126, 21.822], [4.917, 5.077, 17.821], [4.916, 2.249, 23.306], [9.226, 3.622, 14.87], [4.928, 7.5, 23.298], [8.422, 4.697, 23.357], [10.172, 5.014, 21.536], [0.167, 7.035, 17.688], [6.678, 8.797, 22.928], [10.168, 3.543, 22.928], [1.424, 9.94, 23.343], [2.109, 4.952, 13.012], [4.856, 8.812, 19.547], [4.646, 5.395, 12.895], [1.625, 10.128, 17.555], [8.142, 10.33, 17.3], [0.13, 4.798, 13.894], [7.435, 3.186, 15.801], [3.275, 0.936, 17.717], [9.555, 5.817, 12.604], [3.167, 6.744, 14.685], [4.592, 1.685, 12.24], [10.185, 0.325, 14.213], [1.432, 1.291, 19.691], [3.138, 6.272, 17.633], [6.258, 1.079, 17.655], [2.81, 2.478, 12.11], [2.369, 3.295, 16.294], [0.41, 0.756, 11.811], [5.686, 9.649, 15.221], [1.07, 1.672, 16.878], [6.496, 4.057, 14.283], [10.236, 1.88, 15.351]]}, "run_times": ["melt and quench of 2 cells with the learned potential PET-MAD, 64 runs (166 atoms): 2,030 to 5,473 s each on 4 vCPUs (AMD EPYC, Intel Xeon).", "r²SCAN relaxation, 126 runs (166 atoms): 122 to 878 s each on 16 vCPUs (AMD EPYC, Intel Xeon).", "HSE06 single point, 4 runs (166 atoms): 543 to 712 s each on 16 vCPUs (AMD EPYC, Intel Xeon)."]}